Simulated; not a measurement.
{"formula": "Mg2V2O7", "space_group": "P-1", "property": "infrared spectrum", "method": {"name": "r²SCAN, from the harmonic vibrations at Γ and the Born charges", "program": "dft", "known_error": "In our tests of r²SCAN on 200 measured infrared and Raman lines of 41 crystals, half of the frequencies were within 1.6% and nine in ten within 7%, soft ones worst, but no intensity was compared with a measurement."}, "notes": ["By symmetry, the optical modes are 33Ag, seen in Raman spectra alone; and 30Au, seen in infrared spectra alone.", "The remaining notes are on the crystal's structure and ground state.", "A real form can lie above another if it is made at high pressure or temperature. DFT can also misrank two forms, as r²SCAN puts rutile above anatase, and hcp Co above bcc.", "In our tests on thirteen oxides of pentavalent V, the gap in r²SCAN was from 13% narrower than the measured one to 30% wider, and more often wider."], "structure": {"cell": {"a": 4.93, "b": 5.406, "c": 10.592, "alpha": 101.01, "beta": 102.39, "gamma": 98.56}, "sites": [["Mg", "2i", 0.012, 0.2896, 0.084], ["Mg", "2i", 0.074, 0.2869, 0.5832], ["V", "2i", 0.3575, 0.2906, 0.8634], ["V", "2i", 0.4621, 0.1523, 0.3598], ["O", "2i", 0.1323, 0.4598, 0.7862], ["O", "2i", 0.1925, 0.0783, 0.9329], ["O", "2i", 0.2094, 0.0543, 0.4378], ["O", "2i", 0.2642, 0.6148, 0.5402], ["O", "2i", 0.2929, 0.5812, 0.0448], ["O", "2i", 0.3172, 0.2636, 0.2344], ["O", "2i", 0.3982, 0.1195, 0.7095]], "relaxed_in": "r²SCAN", "starting_structure": "a measured one from the Crystallography Open Database"}, "values": {"infrared_active_lines": 30, "strongest_line_cm-1": 680, "its_intensity_km_per_mol": 2199, "total_intensity_km_per_mol": 10516, "highest_polar_longitudinal_frequency_cm-1": 1052, "lines": [{"frequency_cm-1": 69, "symmetry": "Ag", "relative_intensity": null, "raman_active": true, "kinetic_energy": "O 57%, V 42%", "motion": "shifts V₂O₇ groups"}, {"frequency_cm-1": 318, "symmetry": "Au", "relative_intensity": 25, "raman_active": false, "kinetic_energy": "Mg 50%, O 42%", "motion": "stretches Mg–O"}, {"frequency_cm-1": 382, "symmetry": "Au", "relative_intensity": 18, "raman_active": false, "kinetic_energy": "O 48%, Mg 46%", "motion": "stretches Mg–O"}, {"frequency_cm-1": 443, "symmetry": "Au", "relative_intensity": 20, "raman_active": false, "kinetic_energy": "O 80%", "motion": "bends V₂O₇ groups"}, {"frequency_cm-1": 535, "symmetry": "Au", "relative_intensity": 16, "raman_active": false, "kinetic_energy": "O 74%, V 23%", "motion": "stretches Mg–O"}, {"frequency_cm-1": 680, "symmetry": "Au", "relative_intensity": 100, "raman_active": false, "kinetic_energy": "O 85%", "motion": "stretches V–O"}, {"frequency_cm-1": 799, "symmetry": "Au", "relative_intensity": 63, "raman_active": false, "kinetic_energy": "O 63%, V 36%", "motion": "stretches V–O antisymmetrically"}, {"frequency_cm-1": 811, "symmetry": "Au", "relative_intensity": 78, "raman_active": false, "kinetic_energy": "O 69%, V 30%", "motion": "stretches V–O antisymmetrically"}, {"frequency_cm-1": 997, "symmetry": "Au", "relative_intensity": 27, "raman_active": false, "kinetic_energy": "O 81%, V 19%", "motion": "stretches V–O"}, {"frequency_cm-1": 1039, "symmetry": "Ag", "relative_intensity": null, "raman_active": true, "kinetic_energy": "O 77%, V 22%", "motion": "stretches V–O antisymmetrically"}], "all_absorbing_lines_cm-1": [96, 108, 120, 166, 178, 214, 220, 240, 266, 282, 294, 318, 331, 340, 347, 365, 373, 382, 385, 443, 477, 482, 535, 680, 799, 811, 821, 879, 888, 997], "their_relative_intensities": [1, 7, 0, 5, 3, 4, 3, 2, 16, 6, 7, 25, 2, 11, 4, 13, 6, 18, 0, 20, 1, 5, 16, 100, 63, 78, 14, 14, 8, 27]}, "ground_state": {"method": "r²SCAN", "program": "dft", "energy_above_hull_meV_per_atom": 9, "magnetic_order": "none"}, "notes_on_the_results": {"notes": ["The Born charges, as means over directions and each element's atoms, are 2.50 for Mg, 4.17 for V and −1.91 for O.", "The lines are at their harmonic, transverse frequencies. Stability away from Γ wasn't calculated. Only some are described one by one, mostly the strongest. Intensities are areas, averaged over directions and for a mole of the formula as it's written. A relative one has the largest as 100, and is null where symmetry forbids the line. Only the main shares of the kinetic energy are given.", "The remaining notes are on the crystal's structure and ground state.", "The crystal lies 9 meV per atom above another structure of this formula, a measured one (COD 9009746) in space group P2_1/c."]}, "run_times": {"this_property": ["r²SCAN DFPT Γ-point phonons, permittivity and Born charges with their ground state (22 atoms, 40 k-points): 2.4 min on one H100 GPU."]}}